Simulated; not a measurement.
{"formula": "MgWO4", "space_group": "C2/c", "property": "orbital make-up of the electronic states", "method": {"name": "r²SCAN+rVV10, with Löwdin's projections of the states", "program": "our DFT code", "known_error": "In our tests on 61 crystals, our DFT code and VASP agreed within 0.05 eV on a centre and 1 point on a share nine times in ten, but another choice of orbitals often changes a share by 10 to 60% of itself, and typically moves a centre by 0.1 eV, or by 0.3 for an early metal's d and 0.7 for a metal's p."}, "notes": ["Our DFT code projects the states on free atoms' orbitals, made orthogonal by Löwdin's method, and our own script averages over energy, so counts and shares are approximate.", "A shell's centre is the mean energy of the middle 80% of its filled states, over all its element's atoms, and its marks are the means around their 10% and 90% points. Its count includes its share of the bonds, so a formally empty shell has one too.", "What a shell has below the lowest energy that is counted, as in the 2s bands of N, O and F, is left out, so its count can be short.", "Energies are from the valence-band top, and states are counted down to −12 eV. A shell may have gaps between its marks, so its centre is a mean and needn't be a level. Weight in a distant band can pull a mark far out, and the centre too.", "The shares of the highest filled and the lowest empty state are means over any states that are degenerate with them. Those within 0.3 eV can differ, since a flatter band nearby can outweigh that state.", "The rest of the states lies in shells that aren't named, such as most elements' outer s, or in no orbital, as between the atoms. Most metals' empty p shells aren't projected on, so their neighbours' counts and shares take in part of that weight.", "These states are calculated without spin–orbit coupling, which would split W 5d.", "The remaining notes are on the crystal's structure and ground state.", "In a wide-gap oxide of Ti, V, Nb, Ta, Mo or W, the gap in r²SCAN+rVV10 is typically 0 to 15% below the measured edge of absorption, by our tests."], "caution": "The crystal's structure or ground state is in some doubt; see the notes after the results.", "values": {"filled_shells": {"W 5d": {"electrons_per_atom": 3.1, "centre_eV": -3.77, "lower_mark_eV": -5.1, "upper_mark_eV": -2.0}, "O 2p": {"electrons_per_atom": 4.9, "centre_eV": -2.1, "lower_mark_eV": -4.6, "upper_mark_eV": -0.4}}, "shares_within_0.3_eV_of_the_valence_band_top_percent": {"O 2p": 97, "W 5d": 1, "the rest": 2}, "shares_within_0.3_eV_of_the_conduction_band_bottom_percent": {"W 5d": 62, "O 2p": 26, "the rest": 11}, "shares_of_the_highest_filled_state_percent": {"O 2p": 99, "the rest": 1}, "shares_of_the_lowest_empty_state_percent": {"W 5d": 62, "O 2p": 25, "the rest": 13}}, "structure": {"cell": {"a": 6.27, "b": 12.001, "c": 4.829, "beta": 129.65}, "sites": [["Mg", "4e", 0, 0.0942, 0.25], ["W", "4e", 0, 0.5966, 0.25], ["O", "8f", 0.2202, 0.3173, 0.7383], ["O", "8f", 0.2396, 0.4587, 0.227]], "relaxed_in": "r²SCAN+rVV10", "starting_structure": "a calculated one from the Alexandria database"}, "ground_state": {"method": "r²SCAN+rVV10", "program": "our DFT code", "energy_above_hull_meV_per_atom": 81, "magnetic_order": "none"}, "notes_on_the_results": {"notes": ["The remaining notes are on the crystal's structure and ground state.", "The crystal lies 81 meV per atom above another structure of this formula, a measured one (COD 9013903) in space group P2/c."]}, "run_times": {"this_property": ["Our DFT code, r²SCAN+rVV10 single point with density of states (12 atoms, 6×6×6 k-mesh, 13×13×13 k-mesh for the density of states): 26 s on 16 vCPUs (AMD EPYC)."]}}